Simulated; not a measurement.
{"formula": "Ba8RhPdAu2", "space_group": "P2/m", "property": "plasma frequency and Fermi velocity", "method": {"name": "r²SCAN", "program": "The DFT code and BoltzTraP2 26.3.1", "known_error": "In our tests on 28 metals, its plasma frequencies missed the measured ones by 13% in the median and were mostly too high, most of all in the magnets Fe and FeSn, at 1.7 and 2.6 times the measured."}, "notes": ["BoltzTraP2 interpolated the bands from 292 irreducible k-points. The sums over the Fermi surface are at 300 K, without spin–orbit coupling. The plasma frequency is Drude's, unscreened. All electrons are taken to have one mean free path λ, which isn't calculated. Correlations that make electrons heavier are left out."], "values": {"plasma_frequency_eV": 1.79, "rms_fermi_velocity_1e5_m_per_s": 3.52, "resistivity_times_mean_free_path_1e-16_ohm_m2": 56.5, "lowest_plasma_frequency_eV": 1.7, "highest_plasma_frequency_eV": 1.89, "resistivity_times_mean_free_path_along_best_axis_1e-16_ohm_m2": 53.0, "resistivity_times_mean_free_path_along_worst_axis_1e-16_ohm_m2": 59.7}, "structure": {"cell": {"a": 7.6, "b": 9.431, "c": 7.679, "beta": 90.44}, "sites": [["Ba", "2m", 0.2689, 0, 0.2995], ["Ba", "2n", 0.2786, 0.5, 0.3088], ["Ba", "4o", 0.2068, 0.2417, 0.8209], ["Rh", "1a", 0, 0, 0], ["Pd", "1b", 0, 0.5, 0], ["Au", "2l", 0.5, 0.2473, 0.5]], "relaxed_in": "r²SCAN", "starting_structure": "a calculated one from the Alexandria database"}, "ground_state": {"method": "r²SCAN", "program": "dft", "energy_above_hull_meV_per_atom": 0, "magnetic_order": "none"}, "notes_on_the_results": {"notes": ["The plasma frequency is 1.89 eV along b, 1.79 at 22° from [101] and 1.70 at 21° from [10−1], with a root mean square of 1.79. On their own k-mesh, these sums have 0.46 states per eV and atom at the Fermi level.", "The resistivity times λ is 53.0 × 10⁻¹⁶ Ω m² along b, 57.3 at 14° from a and 59.7 at 14° from the normal to the ab plane, with a harmonic mean of 56.5."]}, "run_times": {"this_property": ["r²SCAN single point with band energies, 5 runs (12 atoms, 90 k-points): from 16 s (bands at 50 k-points) to 49 s (bands at 320 k-points) on 16 vCPUs (AMD EPYC), summing to 2.9 min.", "BoltzTraP2, band interpolation and Boltzmann transport, 3 runs (12 atoms): from 3 s (6 bands, 50 irreducible k-points) to 3 s (7 bands, 292 irreducible k-points) on 4 vCPUs (AMD EPYC), summing to 9 s.", "Together these used 46 vCPU-minutes."]}}